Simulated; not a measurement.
{"formula": "GdNi", "space_group": "Cmcm", "property": "plasma frequency and Fermi velocity", "method": {"name": "r²SCAN", "program": "The DFT code and BoltzTraP2 26.3.1", "known_error": "In our tests on 28 metals, its plasma frequencies missed the measured ones by 13% in the median and were mostly too high, most of all in the magnets Fe and FeSn, at 1.7 and 2.6 times the measured."}, "notes": ["BoltzTraP2 interpolated the bands from 428 irreducible k-points. The sums over the Fermi surface are at 300 K, without spin–orbit coupling. The plasma frequency is Drude's, unscreened. All electrons are taken to have one mean free path λ, which isn't calculated. Correlations that make electrons heavier are left out.", "These are the figures of the magnetic order that is given, and can change much with that order.", "The remaining notes are on the crystal's structure and ground state.", "r²SCAN can choose the wrong magnetic order in a metal."], "values": {"plasma_frequency_eV": 4.22, "rms_fermi_velocity_1e5_m_per_s": 4.52, "resistivity_times_mean_free_path_1e-16_ohm_m2": 13.3, "lowest_plasma_frequency_eV": 3.34, "highest_plasma_frequency_eV": 4.85, "resistivity_times_mean_free_path_along_best_axis_1e-16_ohm_m2": 10.5, "resistivity_times_mean_free_path_along_worst_axis_1e-16_ohm_m2": 20.2, "spin_polarisation_of_current_percent": -11}, "structure": {"cell": {"a": 3.773, "b": 10.36, "c": 4.166}, "sites": [["Gd", "4c", 0, 0.1393, 0.25], ["Ni", "4c", 0, 0.4311, 0.25]], "relaxed_in": "r²SCAN", "starting_structure": "a measured one from the Crystallography Open Database"}, "ground_state": {"method": "r²SCAN", "program": "dft", "energy_above_hull_meV_per_atom": 0, "magnetic_order": "ferromagnetic"}, "notes_on_the_results": {"notes": ["The plasma frequency is 4.85 eV along c, 4.32 along a and 3.34 along b, with a root mean square of 4.22.", "The resistivity times λ is 10.5 × 10⁻¹⁶ Ω m² along c, 12.4 along a and 20.2 along b, with a harmonic mean of 13.3.", "The mean plasma frequency is 2.81 eV for the majority spin and 3.14 eV for the minority spin, which add in squares. In these sums the two spins have 0.38 and 0.30 states per eV and atom, with root-mean-square velocities of 4.03 and 5.08 × 10⁵ m/s. With one relaxation time, the current's spin polarisation is 11%, in favour of the minority spin."]}, "run_times": {"this_property": ["r²SCAN single point with band energies, 3 runs (4 atoms, 2,560 k-points, spin-polarised): from 21 s (bands at 320 k-points) to 35 s (bands at 428 k-points) on 16 vCPUs (AMD EPYC), summing to 83 s.", "BoltzTraP2, band interpolation and Boltzmann transport, 2 runs (4 atoms, 7 bands): 6 s (428 irreducible k-points) and 7 s (156 irreducible k-points) on 4 vCPUs.", "Together these used 23 vCPU-minutes."]}}